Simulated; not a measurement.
{"formula": "Rb4NpPu3O8", "space_group": "R-3m", "property": "a calculation that gave no result", "of": {"calculation": "a vacancy", "settings": {"element": "Pu"}}, "method": {"name": "a vacancy, for the crystal as relaxed in r²SCAN", "program": "dft"}, "notes": ["The remaining notes are on the crystal's structure and ground state.", "A partly filled 5f shell has several states in r²SCAN, and a calculation can end in one that is up to 0.1 eV per atom above the lowest, with another gap and another ranking of the magnetic orders.", "The ground state's moments on neptunium and plutonium are the spins alone, without the orbital moments that spin–orbit coupling brings. The real moments on neptunium and plutonium, and their order, may be quite different, or they may vanish.", "r²SCAN puts the filled 5f levels of neptunium and plutonium too high and the empty ones too low, so the real gap may be much wider than r²SCAN's, as it was by 1.5 to 2 eV in our tests of three dioxides.", "With spin–orbit coupling a gap in r²SCAN is usually too narrow, so it needn't be nearer the real one than the gap without.", "r²SCAN can choose the wrong magnetic order, or give one to a crystal that really has none."], "caution": "The crystal's structure or ground state is in some doubt; see the notes after the results.", "structure": {"cell": {"a": 7.248, "c": 19.542}, "sites": [["Rb", "3a", 0, 0, 0], ["Rb", "9e", 0.5, 0, 0], ["Np", "3b", 0, 0, 0.5], ["Pu", "9d", 0.5, 0, 0.5], ["O", "6c", 0, 0, 0.2257], ["O", "18h", 0.1667, 0.8333, 0.5601]], "relaxed_in": "r²SCAN", "starting_structure": "a calculated one from the Alexandria database"}, "ground_state": {"method": "r²SCAN", "program": "dft", "energy_above_hull_meV_per_atom": 42, "magnetic_order": "antiferromagnetic"}, "notes_on_the_results": {"notes": ["The calculation didn't finish.", "The remaining notes are on the crystal's structure and ground state.", "Against the structure on which the magnetic orders were first compared, the lowest one's relaxation shifts atoms by up to 0.07 Å.", "The ground state's band edges weren't searched for again with spin–orbit coupling, so its gap with that may be too wide."]}, "run_times": {"this_calculation": ["The learned potential PET-OMat, relaxations of a supercell with a vacancy (95 atoms, 2 defect positions): 60 s on 16 vCPUs (Intel Xeon).", "r²SCAN relaxation in a fixed cell, with its SCF unconverged, 2 runs (95 atoms, 8 k-points, spin-polarised): 21 to 25 min each on 16 vCPUs (Intel Xeon).", "r²SCAN relaxation in a fixed cell, unfinished, 2 runs (95 atoms, 8 k-points, spin-polarised): 5.0 h each on 32 vCPUs (Intel Xeon).", "r²SCAN single point, 2 runs (32 atoms, spin-polarised): 4.0 min (81 k-points) and 5.9 min (24 k-points) on 16 vCPUs.", "r²SCAN single point, with its SCF unconverged (32 atoms, 24 k-points, spin-polarised): 14 min on 4 vCPUs (Intel Xeon).", "Together these used 336 vCPU-hours."]}}